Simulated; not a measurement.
{"formula": "LaMg2Ag2In2", "space_group": "R-3m", "property": "Bader charges", "method": {"name": "r²SCAN, with Bader's analysis of the density", "program": "our DFT code", "known_error": "In our tests on over 100 crystals, our DFT code's and VASP's mean charges of an element differed by 0.01 e in the median, and by about 0.3 e at most, in perchlorates, where our DFT code's match a calculation with all the electrons."}, "notes": ["A Bader charge is not an oxidation state: in a salt it's usually smaller, and in an alloy it also counts how the atoms share the space.", "Our own script averages the atoms' charges, and gives any maximum of the density on a bond between two like atoms of a non-metal or metalloid to those atoms.", "Electrons between the atoms, as in an electride, count as an atom's unless the density has a maximum there."], "structure": {"cell": {"a": 4.694, "c": 25.881}, "sites": [["La", "3a", 0, 0, 0], ["Mg", "6c", 0, 0, 0.1384], ["Ag", "6c", 0, 0, 0.4402], ["In", "6c", 0, 0, 0.2572]], "relaxed_in": "r²SCAN", "starting_structure": "a calculated one from the Alexandria database"}, "values": {"mean_charges_e": {"La": 1.44, "Mg": 1.47, "Ag": -1.17, "In": -1.02}, "mean_basin_volumes_Å3": {"La": 26.2, "Mg": 7.4, "Ag": 28.7, "In": 33.1}}, "ground_state": {"method": "r²SCAN", "program": "our DFT code", "energy_above_hull_meV_per_atom": 72, "magnetic_order": "none"}, "run_times": {"this_property": ["Our DFT code, r²SCAN single point with Bader charges (7 atoms, 578 k-points): 27 s on 4 vCPUs (Intel Xeon)."]}}